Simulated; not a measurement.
{"formula": "Mn3Al9Si", "space_group": "P6_3/mmc", "property": "lattice thermal conductivity", "of": {"temperature_K": 600}, "method": {"name": "the phonons' Boltzmann equation with three-phonon, four-phonon and isotope scattering but none by electrons or spins, and wave-like tunnelling between branches, on forces from r²SCAN", "program": "The DFT code, phono3py 4.13 and FourPhonon 1.3, with our own scripts for the force constants", "known_error": "In our test on six metals, against the lattice's part in published calculations that have the electrons' scattering, three came within 15% and three were about 2 to 4 times too high, and four carbides and nitrides that we checked for their high values were 4 to 9 times too high."}, "notes": ["The crystal is taken as perfectly ordered, and any mixing of its elements on one kind of site, as in a solid solution, would usually lower the conductivity, and greatly if their masses differ widely.", "The conductivity is a mean over directions, for the perfect lattice as it is at 0 K, whether or not that survives to this temperature.", "The force constants were fitted to the forces in 46 randomly displaced supercells, without the long-range forces of Born charges, which need a gap.", "The forces are those of its ferromagnetic order at 0 K. Heat that the spins carry is left out, and so is their scattering of phonons.", "In r²SCAN the crystal has no gap, or one of under 0.1 eV. Heat that electrons carry, which is most of a good metal's, is left out, and so is their scattering of phonons. In our test, InAs, InSb and black phosphorus, whose calculated gaps are under 0.1 eV, came within 13% of their measured conductivities. Cu, TiC and θ-TaN came within 15% of the lattice's part in published calculations that have that scattering, but W was 4 times as high. Al was about 2 to 3.5 times as high as published even without it.", "The strongest bonds set the cubic forces' share, which says little of a loosely held atom.", "The carriers' medians are weighted by the heat that each mode carries, and that of the free path needn't be the product of the other two. These medians follow whichever modes still carry the heat, so more scattering can raise them.", "Branches are counted from the lowest at each wavevector.", "The phonons' mesh has 245 wavevectors, and a listed mode's share of the heat is that of all its equivalent wavevectors together. The modes nearest Γ also stand for the longer waves that the mesh misses, so their shares, and those of the lowest frequencies, depend on the mesh.", "Tunnelling between branches is in the conductivity, and is left out of the shares of the heat and of the medians. Tunnelling isn't calculated again for any figure in grains, with one isotope or without four-phonon scattering.", "The grains' walls are taken to scatter every phonon.", "The heat capacity and the diffusivity too are the vibrations' alone.", "The supercells' electrons are smeared by 0.2 eV, which weakens any anomaly that comes from the Fermi surface.", "Wavevectors q are in the reciprocal axes of the conventional cell.", "The remaining notes are on the crystal's structure and ground state.", "r²SCAN can give a metal moments that are too large, or that the real one lacks, and can choose the wrong order."], "values": {"conductivity_W_per_m_K": 3.6, "conductivity_by_axis_W_per_m_K": {"a": 3.5, "b": 3.5, "c": 4.0}, "isotopically_pure_conductivity_W_per_m_K": 3.7, "conductivity_in_100_nm_grains_W_per_m_K": 3.1, "lattice_thermal_diffusivity_mm2_per_s": 1.3, "isochoric_heat_capacity_MJ_per_m3_K": 2.81, "heat_carriers": {"median_free_path_nm": 14, "median_speed_km_per_s": 4.1, "median_lifetime_ps": 2.8, "percent_of_heat_capacity_that_carries_half_the_heat": 0.87}, "frequency_below_which_heat_is_carried_cm-1": {"50%": 96, "90%": 225}, "percent_of_heat_by_frequency_cm-1": {"0 to 50": 10, "50 to 100": 42, "100 to 150": 23, "150 to 200": 12, "200 to 250": 7, "250 to 300": 6, "over 300": 1}, "percent_of_heat_by_branch": {"1": 19, "2": 20, "3": 27, "4": 3, "5": 6, "6": 1, "7 to 78": 24}, "modes_that_carry_the_most_heat": [{"branch": 3, "at": "q = (1/7, 0, 0)", "equivalent_wavevectors": 6, "frequency_cm-1": 57, "speed_km_per_s": 7.5, "lifetime_ps": 8.9, "percent_of_heat": 7.2}, {"branch": 3, "at": "q = (1/7, 0, 1/5)", "equivalent_wavevectors": 12, "frequency_cm-1": 84, "speed_km_per_s": 6.9, "lifetime_ps": 4.3, "percent_of_heat": 6.0}, {"branch": 2, "at": "q = (1/7, 0, 0)", "equivalent_wavevectors": 6, "frequency_cm-1": 33, "speed_km_per_s": 4.5, "lifetime_ps": 13, "percent_of_heat": 3.8}, {"branch": 1, "at": "q = (1/7, 0, 1/5)", "equivalent_wavevectors": 12, "frequency_cm-1": 51, "speed_km_per_s": 4.3, "lifetime_ps": 6.4, "percent_of_heat": 3.5}, {"branch": 2, "at": "q = (1/7, 0, 1/5)", "equivalent_wavevectors": 12, "frequency_cm-1": 53, "speed_km_per_s": 4.5, "lifetime_ps": 5.8, "percent_of_heat": 3.4}, {"branch": 1, "at": "q = (1/7, 0, 0)", "equivalent_wavevectors": 6, "frequency_cm-1": 33, "speed_km_per_s": 4.4, "lifetime_ps": 11, "percent_of_heat": 3.1}, {"branch": 3, "at": "q = (1/7, 1/7, 1/5)", "equivalent_wavevectors": 12, "frequency_cm-1": 111, "speed_km_per_s": 6.3, "lifetime_ps": 3.2, "percent_of_heat": 2.9}, {"branch": 3, "at": "q = (0, 0, 1/5)", "equivalent_wavevectors": 2, "frequency_cm-1": 65, "speed_km_per_s": 7.2, "lifetime_ps": 8.2, "percent_of_heat": 2.8}], "heat_capacity_weighted_anharmonic_linewidth_percent_of_frequency": 1.7, "cubic_forces_at_classical_thermal_displacements_percent_of_harmonic": 21, "four_phonon_percent_of_heat_carrying_phonons_scattering": 10, "tunnelling_percent_of_conductivity": 16}, "structure": {"cell": {"a": 7.467, "c": 7.682}, "sites": [["Mn", "6h", 0.1166, 0.2332, 0.25], ["Al", "6h", 0.4573, 0.9146, 0.25], ["Al", "12k", 0.2025, 0.405, 0.5619], ["Si", "2a", 0, 0, 0]], "relaxed_in": "r²SCAN", "starting_structure": "a calculated one from the Materials Project"}, "ground_state": {"method": "r²SCAN", "program": "dft", "energy_above_hull_meV_per_atom": 0, "magnetic_order": "ferromagnetic"}, "notes_on_the_results": {"notes": ["The conductivity would be 12% higher without four-phonon scattering, and unchanged in the relaxation-time approximation.", "Our own correction for the longest sound waves, which phono3py's mesh samples poorly, gives 12% of the conductivity.", "A separate calculation of its harmonic spectrum, by frozen waves, found no imaginary mode at its own wavevectors."]}, "run_times": {"this_property": ["Drawing of randomly displaced supercells: 2 s on 4 vCPUs (AMD EPYC).", "r²SCAN single point, 48 runs (spin-polarised): from 3.8 min (78 atoms, 24 k-points) to 38 min (130 atoms, 18 k-points) on 16 vCPUs, summing to 10 h.", "r²SCAN single point, 2 runs (130 atoms, 32 k-points, spin-polarised): 15 to 19 min each on 32 vCPUs.", "phono3py and FourPhonon, phonon Boltzmann transport with three-phonon scattering and randomly sampled four-phonon processes, after a fit of force constants to given forces (26 atoms, 245 three-phonon q-points): 2.3 min on 16 vCPUs (AMD EPYC).", "Together these used 180 vCPU-hours."]}}